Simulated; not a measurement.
{"material": "amorphous Sb₄₈Ge₁₆Se₂₀Te₁₆", "family": "selector and phase-change alloys", "design": {"base": "Sb", "second": "Se", "second_percent": 20, "third": "Ge", "third_percent": 16, "fourth": "Te", "fourth_percent": 16}, "nominal_atomic_percent": {"Ge": 16.0, "Sb": 48.0, "Se": 20.0, "Te": 16.0}, "method": "One cell of this glass, which learned potentials quenched from the melt and DFT then relaxed. One cell's values scatter about the glass's. The melts were cooled under a load, which was chosen to bring six trial glasses near their measured densities. So fast a quench leaves more disorder than a real glass has, and the composition may really crystallise or unmix. VASP then calculated the cells in r²SCAN+rVV10 at one k-point, without spin. A cell counts as relaxed if no force is over 0.15 eV/Å. A learned potential proposes how the ions follow a strain or a field, and directions in which it slides are pinned. That can leave one cell's modulus a fifth too high. The moduli are Voigt's averages, an upper bound. Neighbours are counted within 0.4 Å of the sum of their covalent radii but not across four-membered rings, and their means are over the atoms. The mean bond length averages each kind of bond's median. The formation energy is from the elements' crystals and molecules, whose runs had their own cutoff and k-meshes, with no correction. The electrons' responses are plain r²SCAN's. The spectrum is of independent electrons on a finer mesh, with the empty bands raised by HSE06's shift. Tauc's line is fitted where α is 100,000 to 400,000 per cm. The index is at 1550 nm, from that spectrum alone. The index leaves out the defects' absorption, below the Tauc gap or under 0.25 eV in r²SCAN. A nearly gapless cell's index can be a fifth from the others'.", "check_against_measurements": {"summary": "Against measurements on chalcogenide films and glasses, this method's mean error, and its root-mean-square error in a change, were: density 3% low and 4% (32 cases, and 1 with no value); Young's modulus 14% low and 20% (32 cases); index 7% high and 11% (18 cases); dielectric constant κ 4% high and 24% (8 cases, and 2 with no value); Tauc gap 22% low and 29% (27 cases). Over amorphous materials of all sorts, they were 1% high and 2% for 50 bond lengths, and 1% high and 13% for 53 coordination numbers. Between like materials the Tauc gap did no better than predicting no change. There were too few cases to judge dielectric constant κ. No formation energy or thermal conductivity was compared.", "properties": {"density": {"bar": "met", "least_change_taken_as_resolved": "10%"}, "Young's modulus": {"bar": "missed, with an error in a change of 20%, against a bar of 13% and 44% for predicting no change", "least_change_taken_as_resolved": "22%"}, "refractive index": {"bar": "missed, with an error in a change of 11%, against a bar of 3.5% and 22% for predicting no change", "least_change_taken_as_resolved": "13%"}, "mean bond length": {"bar": "missed, with an error in a change of 2.7% among films, against a bar of 2% and 22% for predicting no change", "least_change_taken_as_resolved": "4%"}, "mean coordination number": {"bar": "missed, with an error in a change of 13% (15% among films), against a bar of 10% and 69% for predicting no change", "least_change_taken_as_resolved": "17%"}}, "failed": {"Tauc gap, between like materials": "an error in a change of 29%, against a bar of 9% and 24% for predicting no change"}}, "atoms_in_the_cell": {"Ge": 16, "Sb": 48, "Se": 20, "Te": 16}, "density_g_per_cm3": 5.667, "youngs_modulus_gpa": 27.903, "mean_coordination": 2.9, "mean_bond_length_angstrom": 2.741, "formation_energy_ev_per_atom": 0.012, "bulk_modulus_gpa": 20.56, "shear_modulus_gpa": 10.952, "failures": [], "structure_from_the_learned_potential": {"cubic_cell_side_angstrom": 14.491, "positions_angstrom": {"Ge": [[12.323, 8.584, 5.94], [7.255, 4.264, 10.843], [9.461, 14.476, 14.226], [12.184, 12.782, 6.955], [11.231, 2.313, 8.326], [5.619, 14.033, 10.491], [12.446, 0.148, 8.618], [7.932, 5.583, 4.747], [13.962, 12.576, 10.972], [11.876, 2.246, 1.074], [12.593, 8.84, 11.139], [1.589, 7.169, 14.488], [8.124, 9.959, 1.267], [6.81, 11.667, 13.071], [12.408, 10.429, 7.901], [7.117, 0.274, 6.829]], "Sb": [[0.034, 7.886, 4.404], [1.036, 5.265, 5.249], [12.813, 3.735, 6.726], [5.472, 3.066, 4.461], [8.141, 12.263, 6.79], [3.729, 9.647, 4.934], [1.325, 0.126, 11.344], [2.546, 8.234, 2.712], [13.117, 5.961, 1.761], [3.379, 12.788, 7.568], [3.54, 2.878, 10.955], [5.532, 10.263, 10.1], [1.449, 9.076, 6.616], [3.566, 13.757, 4.813], [7.929, 6.188, 14.067], [4.035, 1.327, 2.05], [5.404, 9.179, 1.283], [7.634, 3.27, 13.264], [8.79, 7.762, 11.811], [5.385, 1.306, 12.452], [2.336, 6.474, 7.549], [12.937, 0.234, 14.057], [9.879, 2.738, 4.148], [10.755, 9.954, 4.058], [8.904, 8.696, 6.745], [7.381, 8.106, 4.321], [8.743, 12.226, 2.56], [3.13, 0.225, 14.005], [4.835, 0.726, 8.225], [11.215, 6.332, 7.17], [3.373, 5.665, 3.617], [9.094, 5.776, 9.706], [4.694, 6.781, 5.926], [6.451, 4.597, 6.755], [12.72, 13.236, 3.201], [0.513, 13.826, 1.45], [9.53, 7.967, 2.333], [2.213, 11.657, 3.417], [1.259, 0.917, 5.293], [1.204, 1.898, 2.567], [13.669, 4.776, 11.113], [4.893, 5.416, 10.608], [5.101, 6.326, 13.387], [8.748, 2.381, 7.274], [9.25, 1.087, 11.776], [0.451, 3.78, 8.678], [1.235, 8.581, 10.853], [2.302, 3.026, 13.595]], "Se": [[13.755, 7.952, 0.241], [11.064, 12.858, 0.405], [5.45, 11.147, 7.59], [3.624, 8.593, 9.618], [10.336, 5.354, 4.673], [12.549, 2.618, 3.346], [14.359, 2.059, 12.377], [8.857, 10.412, 13.555], [6.839, 0.813, 4.522], [10.889, 9.913, 9.686], [0.983, 5.036, 1.291], [7.693, 4.083, 2.902], [4.965, 8.986, 13.184], [0.017, 11.207, 9.009], [11.204, 7.61, 12.709], [14.061, 12.695, 5.457], [1.611, 6.252, 12.017], [7.405, 2.218, 9.611], [11.856, 13.694, 10.712], [9.556, 1.712, 1.411]], "Te": [[13.375, 6.902, 9.145], [0.536, 0.829, 8.644], [4.216, 11.768, 1.396], [11.029, 3.531, 10.653], [7.104, 13.663, 0.576], [3.784, 12.276, 11.155], [12.924, 10.548, 2.399], [3.111, 2.835, 6.297], [8.002, 12.946, 10.921], [4.68, 3.781, 0.737], [7.026, 7.632, 8.512], [13.569, 11.141, 13.132], [1.699, 10.193, 13.195], [11.719, 4.475, 14.248], [6.701, 11.659, 4.42], [10.279, 13.743, 5.464]]}}, "structure_relaxed_by_dft": {"cubic_cell_side_angstrom": 14.603, "positions_angstrom": {"Ge": [[12.515, 8.669, 5.991], [7.345, 4.361, 11.058], [9.583, 14.596, 14.406], [12.285, 12.826, 6.99], [11.21, 2.247, 8.418], [5.69, 14.07, 10.589], [12.467, 0.089, 8.65], [8.006, 5.555, 4.689], [14.114, 12.724, 11.05], [11.934, 2.311, 1.039], [12.556, 8.982, 11.21], [1.451, 7.143, 14.564], [8.193, 10.004, 1.314], [7.036, 11.692, 13.145], [12.513, 10.518, 8.0], [7.131, 0.236, 7.008]], "Sb": [[14.6, 7.956, 4.338], [0.74, 5.292, 5.276], [12.719, 3.916, 6.901], [5.533, 3.004, 4.522], [8.215, 12.338, 6.975], [3.745, 9.645, 4.749], [1.297, 0.284, 11.307], [2.597, 8.128, 2.552], [12.964, 6.142, 1.64], [3.373, 12.82, 7.555], [3.616, 2.994, 11.076], [5.395, 10.323, 10.139], [1.489, 9.167, 6.507], [3.64, 13.715, 4.776], [7.854, 6.334, 14.241], [4.32, 1.233, 1.977], [5.373, 9.181, 1.287], [7.734, 3.422, 13.547], [8.746, 7.926, 11.996], [5.546, 1.365, 12.463], [2.235, 6.505, 7.463], [13.02, 0.276, 14.144], [10.38, 3.005, 4.383], [10.852, 10.056, 4.189], [8.843, 8.657, 6.693], [7.341, 8.061, 4.245], [8.861, 12.291, 2.648], [3.299, 0.385, 13.999], [4.818, 0.623, 8.33], [11.183, 6.563, 7.283], [3.119, 5.472, 3.58], [9.187, 5.899, 9.905], [4.611, 6.687, 5.79], [6.485, 4.679, 6.741], [12.87, 13.391, 3.225], [0.511, 13.942, 1.42], [9.654, 8.062, 2.457], [2.2, 11.676, 3.332], [1.426, 0.913, 5.191], [1.476, 1.86, 2.479], [13.831, 4.882, 11.148], [4.976, 5.518, 10.723], [5.039, 6.383, 13.52], [8.644, 2.409, 7.554], [9.35, 1.221, 11.976], [0.407, 3.853, 8.686], [1.169, 8.617, 10.979], [2.414, 3.186, 13.718]], "Se": [[13.779, 8.083, 0.123], [11.211, 12.929, 0.237], [5.398, 11.137, 7.609], [3.481, 8.647, 9.653], [10.457, 5.672, 4.76], [12.775, 2.955, 3.221], [14.578, 2.201, 12.518], [9.094, 10.464, 13.742], [6.853, 0.762, 4.697], [10.87, 9.998, 9.679], [0.674, 5.074, 1.271], [8.266, 3.938, 2.93], [4.998, 9.017, 13.263], [0.028, 11.223, 9.154], [11.191, 7.646, 12.748], [14.171, 12.784, 5.489], [1.593, 6.21, 12.049], [7.369, 2.256, 9.826], [11.976, 13.772, 10.79], [9.809, 1.427, 1.742]], "Te": [[13.486, 7.031, 9.242], [0.44, 0.888, 8.636], [4.225, 11.783, 1.343], [11.149, 3.384, 10.781], [7.23, 13.632, 0.574], [3.867, 12.363, 11.396], [12.981, 10.686, 2.436], [3.251, 2.8, 6.285], [8.158, 13.144, 11.041], [4.871, 3.796, 0.818], [7.076, 7.503, 8.518], [13.83, 11.326, 13.257], [1.78, 10.18, 13.343], [11.535, 4.517, 14.27], [6.865, 11.714, 4.54], [10.311, 13.775, 5.565]]}}, "run_times": ["melt and quench on a learned NEP in LAMMPS, and an anneal on PET-MAD-S 1.6, 6 runs (100 atoms): 664 to 714 s each on 4 vCPUs (Intel Xeon).", "r²SCAN+rVV10 relaxation in VASP, 6 runs (100 atoms): 530 to 1,552 s each on 16 vCPUs (AMD EPYC, Intel Xeon).", "r²SCAN response to a field in VASP, with no result, 2 runs: 117 to 127 s each on 16 vCPUs (AMD EPYC).", "r²SCAN+rVV10 elastic constants in VASP, 6 runs (100 atoms): 769 to 1,383 s each on 16 vCPUs (AMD EPYC, Intel Xeon).", "HSE06 levels in VASP, 4 runs (100 atoms): 166 to 243 s each on 16 vCPUs (AMD EPYC, Intel Xeon).", "r²SCAN optical spectrum in VASP, 4 runs (100 atoms): 411 to 820 s each on 16 vCPUs (AMD EPYC).", "r²SCAN response to a field in VASP, 2 runs (100 atoms): 2,710 to 3,584 s each on 16 vCPUs (AMD EPYC).", "r²SCAN+rVV10 force constants in VASP, 2 runs (100 atoms): 508 to 542 s each on 16 vCPUs (AMD EPYC, Intel Xeon)."]}